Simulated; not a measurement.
{"formula": "TaMoB3", "space_group": "Cmcm", "property": "optical response and colour of a metal", "method": {"name": "r²SCAN", "program": "dft", "known_error": "In our tests on 21 metals, its reflectance near 633 nm missed the measured one by 4 percentage points in the median, but by 19 to 28 in copper, TiN and AuAl₂, and in an earlier test by 38 in VN."}, "notes": ["The spectrum is that of independent particles, without local fields or spin–orbit coupling. The free electrons' damping isn't calculated, but taken as 0.1 eV. The transitions between bands are smeared by 0.1 eV, and their lifetimes, which would smooth peaks and dips, are left out.", "A reflectance is a flat surface's at normal incidence, and the colour is that of its mirror reflection in daylight. They and ε are means over polarisations. The film is free-standing and has that mean ε, and the sunlight is AM1.5G. The sphere is far smaller than the wavelength, and a value for a range is a mean over photon energy.", "The lowest plasmon is taken as the first energy at which ε₁ rises through zero with an ε₂ under 2, or under 5 if that zero is sharp."], "structure": {"cell": {"a": 3.235, "b": 19.198, "c": 3.094}, "sites": [["Ta", "4c", 0, 0.0709, 0.25], ["Mo", "4c", 0, 0.7991, 0.25], ["B", "4c", 0, 0.3823, 0.25], ["B", "4c", 0, 0.4768, 0.25], ["B", "4c", 0, 0.6694, 0.25]], "relaxed_in": "r²SCAN", "starting_structure": "a calculated one, made by putting other elements into a structure from the Materials Project or the Crystallography Open Database and relaxing it with the learned potential PET-OMat"}, "values": {"unscreened_plasma_energy_of_free_electrons_eV": 5.32, "least_unscreened_plasma_energy_over_polarisations_eV": 3.44, "polarisation_of_plasmon_and_onset": "along c", "lowest_plasmon_eV": null, "interband_onset_eV": null, "reflectance_percent": {"450 nm": 53, "550 nm": 66, "633 nm": 69, "650 nm": 69}, "permittivity_at_633_nm": {"ε1": -14, "ε2": 28}, "interband_ε2": {"0.5 eV": 59, "0.75 eV": 58, "1 eV": 62, "1.25 eV": 54, "1.5 eV": 43, "2 eV": 26, "3 eV": 13, "5 eV": 12}, "plasmonic_quality_−ε1/ε2_at_633_nm": 0.5, "colour_CIELAB": {"L*": 84, "a*": -1, "b*": 10, "C*": 10}, "sunlight_absorbed_by_an_opaque_piece_percent": 33, "daylight_through_a_10_nm_film_percent": 20, "width_of_hyperbolic_range_eV": 0.0, "absorption_of_a_small_sphere_in_water_um2_per_um3": {"400 to 700 nm": 15, "700 to 1350 nm": 3.0}, "mean_interband_ε2_from_800_to_2500_nm": 55}, "ground_state": {"method": "r²SCAN", "program": "dft", "energy_above_hull_meV_per_atom": 16, "magnetic_order": "none"}, "notes_on_the_results": {"notes": ["The free electrons' plasma energy is 5.32 eV (5.9 along a, 3.4 along b and 6.2 along c). The plasmon is given for light polarised along c, where the crystal conducts best. That polarisation's ε₁ first rises through zero at 3.70 eV, but with an ε₂ of 9.4 that is too damped to count as a plasmon. That polarisation has no plasmon up to 24 eV.", "For light polarised along c, the ε₂ of the transitions between bands is already over 1 at 0.3 eV, the lowest energy that is looked at, so no onset is given.", "At 633 nm, by axis, ε is −6.4 + 25i along a, −21 + 36i along b and −15 + 22i along c. Depending on the polarisation, it reflects 62% along a, 74% along b and 70% along c, a contrast of 11 points by the unrounded values.", "The absorption of a small sphere of it in water has no strong, clear peak between 0.5 and 5 eV, but rises to 38 μm² per μm³ by 5 eV. The sphere's plasmon needs ε₁ near −3.5 and a small ε₂.", "From 4.82 eV to 7.27 eV, ε₁ is negative for one polarisation and positive for another, and that is the widest of several such stretches. But to count as hyperbolic it has to be larger in size than ε₂ in both, and no such range is 0.05 eV wide. Within that stretch it comes nearest at 5.41 eV, where ε is −1.9 + 11i along a, 1.3 + 11i along b and 1.7 + 10i along c."]}, "run_times": {"this_property": ["r²SCAN single point with independent-particle optics (10 atoms, 630 k-points, 54 empty bands, k·p interpolation between the k-points): 21 min on 4 vCPUs (AMD EPYC)."]}}